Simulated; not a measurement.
{"property": "energy of a planar fault", "host": "GaAs", "host_structure": "zinc-blende", "fault": "twin lamella three spacings thick on (1 1 1)", "series": ["The twin lamella three spacings thick on (1 1 1) in zinc-blende crystals", "Planar faults in zinc-blende GaAs"], "definition": "The energy is the excess over the perfect crystal, for each unit of the fault's area. The energy is the whole inclusion's, with both its faces.", "method": "r²SCAN, with plane waves and PAW, in a periodic cell of 36 atoms with no vacuum, and one fault in its 59 Å. The stacking defines the structure, so none was searched for. The atoms and the cell relaxed along the normal, keeping the threefold symmetry. The plane waves faded out smoothly about a cutoff of 390 eV, with Gaussian smearing of 0.01 eV, and energies are taken to zero width. It was relaxed on 7×7×1 k-points, and its energy is on 12×12×1. The DFT code's search for lower electronic states ran on each final structure, and included magnetic ones. HSE06, PBEsol and LDA repeated it as single points on r²SCAN's structures, at 300, 300 and 300 eV. The structures were scaled by 0.999 for PBEsol and 0.989 for LDA, which brings the pure host to that functional's own volume. HSE06 took the coarser mesh, and its energies add r²SCAN's change from that to the finer one. TASK gave band edges alone. There is no spin–orbit coupling, and no vibration or temperature. Neighbours are listed out to 2.99 Å, or to 1.22 times the nearest one's distance if that is more.", "known_errors": "Against measured intrinsic, I2 and single Shockley faults in 20 semiconductors, the median error was 10% (6 mJ/m²) in r²SCAN, 11% in HSE06, 18% in PBEsol and 29% in LDA. r²SCAN missed by a factor of 1.7 to 4.6 in ZnO, where it was low, and in GaN, InN, BeO, ZnS and ZnSe, where it was high. Other stackings' energies weren't checked. Cells half as long again moved 14 faults' energies by 1.2 mJ/m² (0.5%) on average, and at most by 9 (2.5%).", "fault_energy_mJ_per_m2": {"r2SCAN": 50.4, "HSE06": 42.9, "PBEsol": 45.4, "LDA": 47.6}, "agreement": "The methods agree on the sign. They span 7.5, or 16% of their mean size.", "band_edges": {"about": "These are one-electron levels of the repeated cell, with no exciton. Each shift is from the perfect crystal's edge, aligned by the atoms' potentials midway between faults, and a narrowing over the gap means that the bands overlap. r²SCAN looked for the edges at the crystal's valleys and along lines of the plane's zone, and the other functionals took its best k-points, which are in the cell's first two reciprocal vectors. A share is a level's within 7 Å of a fault's middle, where 28% of the atoms lie. A level that the fault binds weakly or repels depends on the faults' spacing, and on the field that their steps of potential leave between them. A shift away from the gap comes from the repetition, and a lone fault has none. Against 12 measured falls of an exciton's energy at stacking faults, HSE06's narrowing had a median error of 23% (0.03 eV). It was within 15% for six of seven faults in 4H-SiC and 78% too large for the (4,1) fault, and 31 to 52% too small in GaN, ZnO and GaAs. Other boundaries' levels weren't checked. Cells half as long again moved five narrowings by 0.02 eV (14%) on average, and more than doubled 3C-SiC's, which is polar.", "HSE06": {"perfect_gap_eV": 1.354, "narrowing_eV": 0.006, "last_filled_level": {"shift_eV": 0.015, "share_near_a_fault": 0.54, "k_in_the_plane": [0.0, 0.0]}, "first_empty_level": {"shift_eV": 0.01, "share_near_a_fault": 0.25, "k_in_the_plane": [0.0, 0.0]}}, "r2SCAN": {"perfect_gap_eV": 0.958, "narrowing_eV": 0.008, "last_filled_level": {"shift_eV": 0.017, "share_near_a_fault": 0.53, "k_in_the_plane": [0.0, 0.0]}, "first_empty_level": {"shift_eV": 0.01, "share_near_a_fault": 0.25, "k_in_the_plane": [0.0, 0.0]}}, "TASK": {"perfect_gap_eV": 1.666, "narrowing_eV": 0.006, "last_filled_level": {"shift_eV": 0.015, "share_near_a_fault": 0.49, "k_in_the_plane": [0.0, 0.0]}, "first_empty_level": {"shift_eV": 0.009, "share_near_a_fault": 0.24, "k_in_the_plane": [0.0, 0.0]}}, "agreement_on_the_narrowing": "Every method is within 0.01 of zero."}, "rise_in_an_electron's_potential_energy_across_the_fault_towards_the_cation_face_eV": {"r2SCAN": -0.002, "HSE06": 0.003, "PBEsol": -0.003, "LDA": -0.007}, "at_the_fault_r2SCAN": {"energy_for_each_cell_of_the_plane_meV": 43.7, "area_of_that_cell_ang2": 13.91, "on_the_coarser_mesh_mJ_per_m2": 49.8, "expansion_along_the_normal_ang": 0.03, "before_relaxing_mJ_per_m2": 52.2, "layers_by_cubic_or_hexagonal_stacking": "ccccccchcchccccccc", "nearest_inequivalent_atoms": [{"element": "As", "height_ang": -3.68, "stacking": "hexagonal", "neighbours_ang": "3 Ga at 2.455, 1 Ga at 2.467", "bader_charge_e": -0.77}, {"element": "Ga", "height_ang": -2.86, "stacking": "cubic", "neighbours_ang": "4 As at 2.454", "bader_charge_e": 0.77}, {"element": "As", "height_ang": -0.41, "stacking": "cubic", "neighbours_ang": "4 Ga at 2.454", "bader_charge_e": -0.77}, {"element": "Ga", "height_ang": 0.41, "stacking": "cubic", "neighbours_ang": "4 As at 2.454", "bader_charge_e": 0.77}, {"element": "As", "height_ang": 2.86, "stacking": "cubic", "neighbours_ang": "4 Ga at 2.455", "bader_charge_e": -0.77}, {"element": "Ga", "height_ang": 3.68, "stacking": "hexagonal", "neighbours_ang": "3 As at 2.456, 1 As at 2.467", "bader_charge_e": 0.77}]}, "perfect_crystal_r2SCAN": {"space_group": "F-43m (216)", "unstrained_cell_to_which_the_indices_refer": {"a_ang": 5.668, "b_ang": 5.668, "c_ang": 5.668, "alpha": 90.0, "beta": 90.0, "gamma": 90.0}, "bulk_modulus_at_fixed_shape_and_sites_GPa": 72, "unstrained_gap_eV": 0.96, "atoms": [{"element": "As", "neighbours_ang": "4 Ga at 2.454", "bader_charge_e": -0.77}, {"element": "Ga", "neighbours_ang": "4 As at 2.454", "bader_charge_e": 0.77}]}, "structure_r2SCAN": {"space_group": "P3m1 (156)", "cell_ang": [[4.008, 0.0, 0.0], [2.004, 3.471, 0.0], [0.0, 0.0, 58.934]], "atoms_ang": ["Ga 0.000 0.000 -0.016", "As 0.000 0.000 2.439", "Ga 4.008 2.314 3.257", "As 4.008 2.314 5.711", "Ga 2.004 1.157 6.529", "As 2.004 1.157 8.983", "Ga 0.000 0.000 9.801", "As 0.000 0.000 12.256", "Ga 4.008 2.314 13.073", "As 4.008 2.314 15.528", "Ga 2.004 1.157 16.345", "As 2.004 1.157 18.800", "Ga 0.000 0.000 19.617", "As 0.000 0.000 22.070", "Ga 4.008 2.314 22.894", "As 4.008 2.314 25.361", "Ga 0.000 0.000 26.182", "As 0.000 0.000 28.634", "Ga 2.004 1.157 29.451", "As 2.004 1.157 31.904", "Ga 4.008 2.314 32.728", "As 4.008 2.314 35.195", "Ga 2.004 1.157 36.015", "As 2.004 1.157 38.468", "Ga 0.000 0.000 39.285", "As 0.000 0.000 41.740", "Ga 4.008 2.314 42.558", "As 4.008 2.314 45.012", "Ga 2.004 1.157 45.830", "As 2.004 1.157 48.284", "Ga 0.000 0.000 49.102", "As 0.000 0.000 51.556", "Ga 4.008 2.314 52.374", "As 4.008 2.314 54.829", "Ga 2.004 1.157 55.646", "As 2.004 1.157 58.101"]}, "run_times": ["r²SCAN relaxation of the perfect crystal, in the DFT code (2 atoms): 9 s on 8 vCPUs (AMD EPYC).", "r²SCAN relaxation of a fault, with single points of it and of the perfect crystal, in the DFT code (36 atoms): 122 s on 16 vCPUs (AMD EPYC).", "HSE06 single points on r²SCAN's structures, in the DFT code (36 atoms): 24 s on one H200.", "PBEsol search for the perfect crystal's volume, in the DFT code (2 atoms): 3 s on 8 vCPUs (AMD EPYC).", "PBEsol single points on r²SCAN's structures, in the DFT code (36 atoms): 63 s on 16 vCPUs (AMD EPYC).", "LDA search for the perfect crystal's volume, in the DFT code (2 atoms): 4 s on 8 vCPUs (AMD EPYC).", "LDA single points on r²SCAN's structures, in the DFT code (36 atoms): 57 s on 16 vCPUs (AMD EPYC).", "TASK single points on r²SCAN's structures, in the DFT code (36 atoms): 104 s on 16 vCPUs (AMD EPYC)."]}